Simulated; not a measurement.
{"series": "added S (1/8 for each (1×1) cell), on bare fcc (110) faces of the class: metal", "what_changes": "the material, and with it the slab's cell and thickness", "about": "These values are gathered from the members' own records, and the series may have further members that aren't given here. A pair of members is compared in the methods that have both. The methods disagree on it if two put it in opposite orders, each by more than any stated margin, and it's otherwise too close to tell if one is within that margin. Signs are counted likewise. A percentage is null where the mean size is within the margin. Agreement between methods doesn't show that they're right.", "quantities": [{"quantity": "the mean energy of 1/2 S₂(g) → S(surface), in eV", "methods_and_checks": ["r²SCAN+rVV10, on the lowest structures that a search on learned potentials and DFT's relaxations found. A mean or a change counts from the starting surface. RPBE and rev-vdW-DF2 are single points on the r²SCAN+rVV10 structures and lattice, and of those only rev-vdW-DF2 has dispersion. The cell keeps the untreated lattice, so a modified layer can be strained. Energies have no zero-point, thermal or spin–orbit terms, and none is a barrier. Against measurements, r²SCAN+rVV10 overbound atoms on metals by a mean 12% of their bonds (28% for halogens), where RPBE erred by 5%, and its shifts of levels were off by 38%. Both missed our marks."], "members": [{"member": "bare Al(110), at 1.1 per nm²", "note": "The added atoms lie on the surface, and break none of its back bonds.", "r²SCAN+rVV10": -2.63, "RPBE": -2.15, "rev-vdW-DF2": -2.44}, {"member": "bare Cu(110), at 1.4 per nm²", "note": "The added atoms lie on the surface, and break none of its back bonds.", "r²SCAN+rVV10": -2.78, "RPBE": -1.96, "rev-vdW-DF2": -2.45}], "agreement": {"margin": 0.03, "all methods": {"on_each_member's_sign": {"agree": 2, "disagree": 0}, "on_each_pair's_order": {"agree": 0, "disagree": 1}}, "RPBE against r²SCAN+rVV10": {"on_each_member's_sign": {"agree": 2, "disagree": 0}, "on_each_pair's_order": {"agree": 0, "disagree": 1}, "mean_difference": 0.65, "mean_absolute_difference_as_percent_of_the_mean_size": 24.0, "mean_absolute_difference_in_changes_between_members_as_percent_of_their_mean_size": 226.7}, "rev-vdW-DF2 against r²SCAN+rVV10": {"on_each_member's_sign": {"agree": 2, "disagree": 0}, "on_each_pair's_order": {"agree": 0, "disagree": 0, "too_close_to_tell": 1}, "mean_difference": 0.26, "mean_absolute_difference_as_percent_of_the_mean_size": 9.6, "mean_absolute_difference_in_changes_between_members_as_percent_of_their_mean_size": 93.3}}}, {"quantity": "the change of the work function, in eV", "methods_and_checks": ["r²SCAN+rVV10, on the lowest structures that a search on learned potentials and DFT's relaxations found. A mean or a change counts from the starting surface. RPBE and rev-vdW-DF2 are single points on the r²SCAN+rVV10 structures and lattice, and of those only rev-vdW-DF2 has dispersion. The cell keeps the untreated lattice, so a modified layer can be strained. Energies have no zero-point, thermal or spin–orbit terms, and none is a barrier. Against measurements, r²SCAN+rVV10 overbound atoms on metals by a mean 12% of their bonds (28% for halogens), where RPBE erred by 5%, and its shifts of levels were off by 38%. Both missed our marks."], "members": [{"member": "bare Al(110), at 1.1 per nm²", "r²SCAN+rVV10": 0.36, "RPBE": 0.34, "rev-vdW-DF2": 0.34}, {"member": "bare Cu(110), at 1.4 per nm²", "r²SCAN+rVV10": 0.2, "RPBE": 0.2, "rev-vdW-DF2": 0.17}], "agreement": {"margin": 0.03, "all methods": {"on_each_member's_sign": {"agree": 2, "disagree": 0}, "on_each_pair's_order": {"agree": 1, "disagree": 0}}, "RPBE against r²SCAN+rVV10": {"on_each_member's_sign": {"agree": 2, "disagree": 0}, "on_each_pair's_order": {"agree": 1, "disagree": 0}, "mean_difference": -0.01, "mean_absolute_difference_as_percent_of_the_mean_size": 3.6, "mean_absolute_difference_in_changes_between_members_as_percent_of_their_mean_size": 12.5}, "rev-vdW-DF2 against r²SCAN+rVV10": {"on_each_member's_sign": {"agree": 2, "disagree": 0}, "on_each_pair's_order": {"agree": 1, "disagree": 0}, "mean_difference": -0.025, "mean_absolute_difference_as_percent_of_the_mean_size": 8.9, "mean_absolute_difference_in_changes_between_members_as_percent_of_their_mean_size": 6.3}}}]}